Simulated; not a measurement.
{"formula": "Na3SbO3", "space_group": "I-43m", "property": "Raman spectrum", "method": {"name": "harmonic modes at Γ, from force constants, Born charges and Raman tensors by perturbation theory in r²SCAN, with Placzek's formula for a powder's areas at 532 nm and 300 K, off resonance", "program": "The DFT code, with our own scripts for the modes, their symmetries and their areas", "known_error": "In our tests on 40 insulators, half of 110 measured Raman lines were met within 1.4%, and nine in ten within 7%; the line of largest area was the one that is measured strongest in 8 of 10 crystals (whose spectra we took from memory), and no efficiency was set against a measured one."}, "notes": ["Strongest means of largest area. Widths aren't calculated, and a narrow line may stand taller.", "Only a few kinds of bond are examined in naming a mode's motion, so it may also stretch others.", "Polar modes are given at their transverse frequencies, with only the Raman area that is scattered within about 15 cm⁻¹ of those. Their longitudinal and oblique waves scatter at other frequencies, and are left out of the lines, the total and the shares.", "The values leave out spin–orbit coupling.", "The remaining notes are on the crystal's structure and ground state.", "The gap in r²SCAN is typically 20 to 30% too narrow, by our tests."], "caution": "Some of these results are doubtful; see the notes after them.", "values": {"lines_allowed_by_symmetry": 23, "strongest_line_cm-1": 672, "strongest_line_percent_of_area": 27, "strongest_line_efficiency_1e-9_per_cm_per_sr": 120, "total_efficiency_1e-9_per_cm_per_sr": 420, "lines": [{"frequency_cm-1": 101, "symmetry": "T2", "area_percent_of_strongest": 20, "kinetic_energy_and_motion": "Sb 73%; shifts SbO₃ groups"}, {"frequency_cm-1": 102, "symmetry": "E", "area_percent_of_strongest": 2, "kinetic_energy_and_motion": "Sb 80%; shifts SbO₃ groups"}, {"frequency_cm-1": 106, "symmetry": "A1", "area_percent_of_strongest": 73, "kinetic_energy_and_motion": "Sb 74%, O 17%; shifts SbO₃ groups"}, {"frequency_cm-1": 150, "symmetry": "T2", "area_percent_of_strongest": 2, "kinetic_energy_and_motion": "Na 69%, Sb 19%"}, {"frequency_cm-1": 170, "symmetry": "T2", "area_percent_of_strongest": 7, "kinetic_energy_and_motion": "Na 83%"}, {"frequency_cm-1": 173, "symmetry": "E", "area_percent_of_strongest": 4, "kinetic_energy_and_motion": "Na 95%"}, {"frequency_cm-1": 190, "symmetry": "T2", "area_percent_of_strongest": 8, "kinetic_energy_and_motion": "Na 91%"}, {"frequency_cm-1": 197, "symmetry": "A1", "area_percent_of_strongest": 47, "kinetic_energy_and_motion": "Na 95%"}, {"frequency_cm-1": 213, "symmetry": "T2", "area_percent_of_strongest": 2, "kinetic_energy_and_motion": "Na 82%"}, {"frequency_cm-1": 236, "symmetry": "E", "area_percent_of_strongest": "<1", "kinetic_energy_and_motion": "Na 73%, O 27%"}, {"frequency_cm-1": 252, "symmetry": "T2", "area_percent_of_strongest": 5, "kinetic_energy_and_motion": "O 51%, Na 47%"}, {"frequency_cm-1": 259, "symmetry": "E", "area_percent_of_strongest": "<1", "kinetic_energy_and_motion": "Na 83%"}, {"frequency_cm-1": 264, "symmetry": "T2", "area_percent_of_strongest": "<1", "kinetic_energy_and_motion": "Na 75%, O 23%"}, {"frequency_cm-1": 271, "symmetry": "A1", "area_percent_of_strongest": 1, "kinetic_energy_and_motion": "Na 96%"}, {"frequency_cm-1": 280, "symmetry": "E", "area_percent_of_strongest": "<1", "kinetic_energy_and_motion": "O 64%, Na 35%; turns SbO₃ groups"}, {"frequency_cm-1": 332, "symmetry": "T2", "area_percent_of_strongest": 2, "kinetic_energy_and_motion": "O 87%; bends SbO₃ groups"}, {"frequency_cm-1": 347, "symmetry": "E", "area_percent_of_strongest": 1, "kinetic_energy_and_motion": "O 89%; bends SbO₃ groups"}, {"frequency_cm-1": 358, "symmetry": "A1", "area_percent_of_strongest": 6, "kinetic_energy_and_motion": "O 89%; bends SbO₃ groups"}, {"frequency_cm-1": 368, "symmetry": "T2", "area_percent_of_strongest": "<1", "kinetic_energy_and_motion": "O 87%; bends SbO₃ groups"}, {"frequency_cm-1": 579, "symmetry": "T2", "area_percent_of_strongest": "<1", "kinetic_energy_and_motion": "O 88%; stretches Sb–O antisymmetrically"}, {"frequency_cm-1": 610, "symmetry": "E", "area_percent_of_strongest": 81, "kinetic_energy_and_motion": "O 89%; stretches Sb–O antisymmetrically"}, {"frequency_cm-1": 632, "symmetry": "T2", "area_percent_of_strongest": 3, "kinetic_energy_and_motion": "O 93%; stretches Sb–O symmetrically"}, {"frequency_cm-1": 672, "symmetry": "A1", "area_percent_of_strongest": 100, "kinetic_energy_and_motion": "O 92%; stretches Sb–O symmetrically"}], "optical_modes_by_where_symmetry_allows_them": {"Raman": "5A1 + 7E", "Raman and infrared": "11T2", "neither Raman nor infrared": "2A2 + 9T1"}, "mean_electronic_permittivity": 3.23}, "structure": {"cell": {"a": 9.465}, "sites": [["Na", "24g", 0.1216, 0.1216, 0.3972], ["Sb", "8c", 0.3547, 0.3547, 0.3547], ["O", "24g", 0.1304, 0.1304, 0.6486]], "relaxed_in": "r²SCAN", "starting_structure": "a calculated one from the Materials Project"}, "ground_state": {"method": "r²SCAN", "program": "dft", "energy_above_hull_meV_per_atom": 0, "magnetic_order": "none"}, "notes_on_the_results": {"notes": ["The line at 610 cm⁻¹ is 81% as strong as the strongest, so a small error could make them change places.", "In the vibration at 672 cm⁻¹, with the largest move of an atom taken as 0.1 Å, the first-order changes of length include +0.11 Å for Sb–O (1.96 Å long) and −0.10 to −0.01 Å for Na–O (2.38 to 2.43 Å long, and changing most at 2.38).", "A separate calculation of its harmonic spectrum, by frozen waves, found no imaginary mode at its own wavevectors."]}, "run_times": {"this_property": ["r²SCAN DFPT Γ-point phonons, permittivity and Born charges with their ground state (28 atoms, 3×3×3 k-mesh, further k-points of its own for the field's response): 50 s on 16 vCPUs (AMD EPYC).", "r²SCAN DFPT Raman tensors and χ⁽²⁾ with their ground state (28 atoms, 2×2×2 k-mesh, 3×3×3 k-mesh for the density and further k-points of its own for the field's response): 1.7 min on 16 vCPUs (AMD EPYC).", "Together these used 41 vCPU-minutes."]}}